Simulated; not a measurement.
{"formula": "La2Pt4GeSb3", "space_group": "P-4m2", "property": "relaxed structure and formation energy", "method": {"name": "r²SCAN", "program": "our DFT code", "known_error": "On compounds other than oxides and halides in our tests, it missed measured formation enthalpies by 0.06 eV per atom and volumes by 1.6% on average. Its competing phases and elements may have used any of our builds. Put on one zero, their energies agreed within 0.13 meV per atom in nine of ten, but about one magnetic run in fifty ended in another state."}, "notes": ["A learned potential took the relaxation's first steps, and DFT finished it. No distortion of lower symmetry was looked for, except any that an order of spins or orbitals brings, so the crystal may be unstable against one.", "The values with spin–orbit coupling rest on a further run, with no atom moved. All the others leave it out. In our tests on six compounds, our DFT code and VASP differed by 0.01 eV per atom on average in the coupling's effect on the formation energy.", "The hull is built from a list of measured and predicted phases of these elements, in the same method. Most of those were relaxed by a learned potential and then loosely by DFT, which in a few left the potential's cell as it was.", "In our tests the cohesive energies of 22 transition metals missed by 0.4 eV per atom on average, and a compound carries its elements' errors in proportion.", "The states at the Fermi level are averaged over about 0.1 eV.", "A label such as Pt1 counts that element's sites, in the structure's order.", "Our list of phases has no other structure of this formula, so none was compared."], "structure": {"cell": {"a": 4.614, "c": 10.378}, "sites": [["La", "2g", 0, 0.5, 0.2484], ["Pt", "1a", 0, 0, 0], ["Pt", "1b", 0.5, 0.5, 0], ["Pt", "2g", 0, 0.5, 0.6169], ["Ge", "1c", 0.5, 0.5, 0.5], ["Sb", "1d", 0, 0, 0.5], ["Sb", "2g", 0, 0.5, 0.8685]], "relaxed_in": "r²SCAN", "before_relaxation": {"source": "a calculated one from the Alexandria database", "space_group": "P-4m2", "cell": {"a": 4.622, "c": 10.505}, "sites": [["La", "2g", 0, 0.5, 0.2479], ["Pt", "1a", 0, 0, 0], ["Pt", "1b", 0.5, 0.5, 0], ["Pt", "2g", 0, 0.5, 0.6183], ["Ge", "1c", 0.5, 0.5, 0.5], ["Sb", "1d", 0, 0, 0.5], ["Sb", "2g", 0, 0.5, 0.8674]]}}, "values": {"formation_energy_eV_per_atom": -0.993, "energy_above_hull_meV_per_atom": 30, "cohesive_energy_eV_per_atom": 5.2, "band_gap_eV": 0.0, "states_at_fermi_level_per_eV_per_atom": 0.42, "unenhanced_sommerfeld_coefficient_mJ_per_K2_per_mol_of_atoms": 1.0, "density_g_per_cm3": 11.25, "volume_Å3_per_atom": 22.09, "magnetic_order": "none", "formation_energy_with_spin_orbit_eV_per_atom": -0.966, "band_gap_with_spin_orbit_eV": 0.0, "states_at_fermi_level_with_spin_orbit_per_eV_per_atom": 0.42, "dimensions_of_bonding": 3, "is_polar": false, "nearest_neighbours_Å": {"Pt–Ge": 2.61, "Pt–Sb": 2.61, "La–Pt": 3.46}, "neighbours": {"La": "8 Pt (4 at 3.46 and 4 at 3.55 Å), 6 Sb at 3.48 Å and 2 Ge at 3.48 Å [1 more Sb at 3.94 Å]", "Pt1 and Pt2": "4 Sb at 2.68 Å, 4 Pt at 3.26 Å and 4 La at 3.46 Å", "Pt3": "2 Ge at 2.61 Å, 3 Sb at 2.61 Å and 4 La at 3.55 Å", "Ge": "4 Pt at 2.61 Å, 4 Sb at 3.26 Å and 4 La at 3.48 Å", "Sb1": "4 Pt at 2.61 Å, 4 Ge at 3.26 Å and 4 La at 3.48 Å", "Sb2": "5 Pt (1 at 2.61 and 4 at 2.68 Å) and 4 La at 3.48 Å [1 more La at 3.94 Å]"}, "lowest_mixture_of_other_formulas": [{"formula": "LaPt2GeSb", "space_group": "P2_1/m", "share_of_atoms": 0.458, "formation_energy_eV_per_atom": -1.036, "structure_is_by_analogy": true}, {"formula": "LaPtSb", "space_group": "P6_3mc", "share_of_atoms": 0.275, "formation_energy_eV_per_atom": -1.339, "structure_is_by_analogy": true}, {"formula": "PtSb2", "space_group": "Pa-3", "share_of_atoms": 0.175, "formation_energy_eV_per_atom": -0.53, "structure_is_from": "the Materials Project"}, {"formula": "La2Pt8Ge", "space_group": "Amm2", "share_of_atoms": 0.092, "formation_energy_eV_per_atom": -0.949, "structure_is_from": "OQMD"}], "energy_above_that_mixture_meV_per_atom": 30}, "notes_on_the_results": {"notes": ["The formation energy is relative to double hcp La, fcc Pt, diamond Ge and rhombohedral Sb.", "No lower state came from starting with parallel spins."]}, "run_times": {"relaxation_and_ground_state": ["The learned potential PET-MAD, first guess at the structure, which DFT may not use (10 atoms): 14 s on 4 vCPUs (Intel Xeon).", "Our DFT code, r²SCAN single point, 5 runs (10 atoms): from 15 s (75 k-points, spin-polarised) to 32 s (384 k-points) on 4 vCPUs (AMD EPYC), summing to 1.9 min.", "Our DFT code, r²SCAN relaxation (10 atoms, 192 k-points, 5 steps): 13 s on 16 vCPUs (AMD EPYC).", "Our DFT code, r²SCAN single point with band energies (10 atoms, 196 k-points, bands at 121 k-points): 16 s on 16 vCPUs (AMD EPYC).", "Our DFT code, r²SCAN single point with density of states (10 atoms, 147 k-points, 1,176-point k-mesh for the density of states): 10 s on 16 vCPUs (AMD EPYC).", "Our DFT code, r²SCAN+SOC single point with density of states (10 atoms, 147 k-points, 1,176-point k-mesh for the density of states): 45 s on 16 vCPUs (AMD EPYC).", "Together these used 31 vCPU-minutes."]}}